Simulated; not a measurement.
{"formula": "SbOF", "space_group": "Pnma", "property": "Bader charges", "method": {"name": "r²SCAN+rVV10, with Bader's analysis of the density", "program": "our DFT code", "known_error": "In our tests on over 100 crystals, our DFT code's and VASP's mean charges of an element differed by 0.01 e in the median, and by about 0.3 e at most, in perchlorates, where our DFT code's match a calculation with all the electrons."}, "notes": ["A Bader charge is not an oxidation state: in a salt it's usually smaller, and in an alloy it also counts how the atoms share the space.", "Our own script averages the atoms' charges, and gives any maximum of the density on a bond between two like atoms of a non-metal or metalloid to those atoms.", "The values leave out spin–orbit coupling.", "The remaining notes are on the crystal's structure and ground state.", "A crystal with this formula and space group has been made, but this one began from another, predicted structure, and needn't have the same arrangement of atoms.", "The gap in r²SCAN+rVV10 is typically 20 to 30% too narrow, by our tests."], "caution": "The crystal's structure or ground state is in some doubt; see the notes after the results.", "structure": {"cell": {"a": 12.062, "b": 3.518, "c": 4.068}, "sites": [["Sb", "4c", 0.1474, 0.25, 0.2885], ["O", "4c", 0.251, 0.25, 0.905], ["F", "4c", 0.4125, 0.25, 0.4847]], "relaxed_in": "r²SCAN+rVV10", "starting_structure": "a calculated one from the Alexandria database"}, "values": {"mean_charges_e": {"Sb": 2.07, "O": -1.28, "F": -0.79}, "mean_basin_volumes_Å3": {"Sb": 18.3, "O": 11.6, "F": 13.3}}, "ground_state": {"method": "r²SCAN+rVV10", "program": "our DFT code", "energy_above_hull_meV_per_atom": 57, "magnetic_order": "none"}, "notes_on_the_results": {"notes": ["The remaining notes are on the crystal's structure and ground state.", "The crystal's relaxation moved far from the starting structure.", "The crystal lies 57 meV per atom above another structure of this formula, a measured one (COD 1528321) in space group Pnma too, whose strongest bonds, judged by their lengths, form chains."]}, "run_times": {"this_property": ["Our DFT code, r²SCAN+rVV10 single point with Bader charges (12 atoms, 224 k-points): 21 s on 4 vCPUs (AMD EPYC)."]}}